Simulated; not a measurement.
{"material": "amorphous SiO₂/largely crystalline HfO₂ with an oxide layer of 75% Pa and 25% Nb", "family": "dipole layers between amorphous silica and largely crystalline hafnia", "design": {"dopant": "Nb", "codopant": "Pa", "share": 75}, "added_cations_1e14_per_cm2": {"Nb": 1.81, "Pa": 5.44}, "method": "Learned potentials made this structure. NEP89 quenched the two films, and PET-MAD relaxed them, and then, with every mass set to 25 u, melted the middle of the stack at 5000 K, held it at 3200 K for 4.5 ps, cooled it to 1400 K in 9 ps and then to 100 K, and relaxed it. r²SCAN at 500 eV (PAW, Γ point, dipole correction) then relaxed it for up to 12 steps, towards 0.12 eV/Å. Atoms tagged 0 stayed where the potentials put them, and those tagged 2 moved as one body. The undoped stacks' and crystalline oxides' values were calculated beforehand in the DFT code, with the same PAW files. A threshold shift is the vacuum step of a blank, which is the same stack with a layer of HfO₂, less this stack's.", "check_against_measurements": "This method missed its check: for six elements, differences between mean shifts were 0.32 V off, where 0.25 was allowed and predicting no change gives 0.44. That supports a large change's direction, and not its size. The other quantities are unchecked. No measured shift was compared for Nb. No measured shift was compared for Pa.", "limits": "There is no silicon channel, gate metal or fixed charge, and the layer was put at the interface by hand. The potentials have no explicit long-range electrostatics. PET-MAD's energies favour large dipoles more than r²SCAN's do, so it probably exaggerates differences between layers. The slab's free faces can set its gap. The melt's height is fixed by an assumed volume for each oxide, which the added thickness mostly repeats.", "note": "This is one small glass. Its step scatters from glass to glass by 0.6 to 1.2 V, depending on the layer, so only the mean of many is a prediction. A state's shares are as the DFT code divides it among the atoms, and another division would give other shares.", "zero_of_the_shifts": "The blank only adds HfO₂ to HfO₂, which should shift nothing, yet its vacuum step lies 0.26 ± 0.05 V from that of the stack with no layer, for an unknown cause. So the zero of these shifts is unsure by about that much, and those from the blank were mostly more negative than the measured ones. This layer's mean shift is negative from the blank and positive from the stack with no layer, so the calculation doesn't show which way it moves a threshold.", "threshold_shift_of_all_cells_V": {"mean": -0.155, "standard_error": 0.06, "cells": 128, "mean_from_the_stack_with_no_layer": 0.11}, "r2SCAN": {"vacuum_step_hafnia_less_silica_eV": -1.807, "slab_gap_eV": 2.483, "highest_filled_state_shares": {"O": 0.94, "Si": 0.0, "Hf": 0.04, "Pa": 0.02, "Nb": 0.0}, "lowest_empty_state_shares": {"O": 0.1, "Si": 0.0, "Hf": 0.0, "Pa": 0.9, "Nb": 0.0}, "threshold_shift_V": 0.781, "largest_force_left_eV_per_angstrom": 0.076, "dopants": {"Nb": {"effective_coordination_number": 4.47, "oxygen_bond_angstrom": 1.921, "share_of_its_oxygens_on_Si": 0.2, "share_of_its_oxygens_on_Hf": 0.6}, "Pa": {"effective_coordination_number": 5.11, "oxygen_bond_angstrom": 2.154, "share_of_its_oxygens_on_Si": 0.37, "share_of_its_oxygens_on_Hf": 0.57}}, "Si_O_Si_bridges": 40, "oxygens_on_one_Si": 16, "O_O_bonds": 0}, "structure_from_the_learned_potentials": {"cell_angstrom": [10.5, 10.5, 30.0], "elements": "O Si O Si O O O O O O Si O Si O O O O Si O Si O O O Si O O Si O O O O Si Si Si O O Si O Si O O O O O O O Si Si Si O Si O Si Si O Si O O O O Si O Si Si O O O O O O Si O O Hf O O O O O O O Hf O O Hf O O Hf Hf Hf Hf O O O O O Hf O O O O O Hf O Hf Hf Hf O Hf O Hf Hf O O O Hf O Hf Hf O O O O Hf O O O O O O Hf O O Hf O O Hf O O Hf Hf O O O Pa O O O Pa O O O Pa O Nb O O O O O O Pa O O Nb O O O Pa Pa O O", "tags": "1000110001011011010110111001100111110001110011100010011110000100000001001121121222111222111222112121122121211221121121122122122221122211211222111111111111111111111111111111", "positions_angstrom": [[1.053, 3.618, 9.857], [8.499, 0.38, 6.538], [6.005, 5.307, 8.131], [9.253, 5.872, 7.073], [6.778, 9.245, 11.64], [6.67, 3.679, 10.275], [2.183, 1.842, 8.319], [8.112, 10.235, 7.982], [0.698, 2.908, 6.399], [6.42, 8.814, 9.141], [9.8, 2.844, 7.246], [9.751, 8.204, 10.777], [0.984, 2.06, 9.415], [5.594, 0.103, 7.512], [2.258, 5.383, 11.135], [8.519, 7.729, 13.094], [1.512, 9.627, 7.988], [6.506, 8.04, 10.546], [10.091, 1.973, 8.582], [9.146, 6.91, 9.98], [4.253, 4.27, 9.668], [7.318, 10.379, 5.526], [6.412, 0.779, 9.998], [3.615, 4.452, 11.127], [7.21, 5.288, 12.994], [7.854, 5.862, 6.241], [1.434, 7.113, 6.224], [0.927, 1.172, 10.74], [2.726, 8.37, 9.968], [1.994, 0.681, 5.959], [9.397, 4.352, 7.612], [9.852, 5.219, 17.489], [9.692, 8.604, 12.379], [0.773, 4.726, 10.967], [2.155, 6.544, 14.446], [4.338, 10.046, 11.227], [5.011, 2.874, 6.323], [5.503, 6.865, 6.023], [4.252, 7.87, 6.031], [10.044, 5.669, 10.513], [0.61, 8.224, 13.111], [9.507, 10.184, 12.543], [9.069, 6.907, 8.337], [4.816, 9.271, 5.315], [7.59, 6.849, 10.485], [5.024, 7.494, 10.912], [5.871, 0.094, 11.406], [2.5, 8.381, 8.379], [2.096, 2.129, 6.715], [8.59, 2.023, 6.516], [3.786, 8.516, 11.175], [5.71, 4.23, 5.742], [5.738, 3.947, 9.007], [2.056, 8.072, 13.788], [3.51, 2.986, 11.847], [8.076, 6.373, 13.865], [0.142, 3.067, 14.947], [1.685, 7.072, 7.844], [0.053, 6.23, 6.105], [9.991, 10.393, 6.232], [1.025, 9.971, 6.458], [5.95, 1.24, 12.498], [6.66, 10.376, 8.694], [6.28, 5.552, 6.53], [3.852, 8.416, 7.498], [5.303, 1.534, 5.441], [3.381, 3.003, 6.289], [5.571, 2.79, 7.868], [1.128, 8.597, 5.629], [8.238, 8.076, 17.042], [5.718, 0.02, 5.889], [2.946, 6.941, 5.538], [1.178, 5.084, 21.035], [9.69, 9.208, 17.505], [6.433, 9.196, 22.865], [7.532, 2.101, 16.636], [9.809, 8.995, 19.541], [6.43, 3.95, 22.866], [8.435, 2.332, 13.719], [8.183, 3.624, 24.677], [8.183, 8.875, 24.678], [4.681, 5.064, 23.16], [3.612, 8.631, 17.455], [3.055, 0.232, 18.742], [9.907, 0.424, 20.338], [9.932, 9.198, 22.862], [1.189, 1.181, 24.625], [8.181, 10.313, 23.152], [6.841, 6.722, 17.107], [2.744, 1.211, 20.447], [2.993, 0.014, 16.452], [9.935, 1.223, 22.671], [4.683, 1.181, 24.624], [2.929, 3.951, 22.867], [2.462, 8.97, 15.082], [1.219, 10.435, 21.095], [4.683, 10.312, 23.153], [4.729, 0.291, 20.859], [1.18, 3.622, 24.685], [8.575, 2.258, 20.386], [8.857, 2.452, 11.23], [6.432, 6.474, 22.675], [2.931, 7.728, 24.256], [8.566, 5.081, 20.996], [2.931, 2.475, 24.252], [4.561, 4.255, 19.069], [9.932, 2.477, 24.253], [4.798, 3.295, 17.241], [0.708, 4.852, 14.413], [1.177, 8.875, 24.679], [1.182, 5.062, 23.159], [9.789, 7.187, 20.552], [6.074, 8.052, 18.534], [2.934, 1.228, 22.664], [9.568, 10.392, 15.832], [2.789, 6.645, 20.601], [4.678, 3.622, 24.68], [6.117, 6.892, 20.331], [4.823, 9.598, 18.966], [9.935, 3.947, 22.866], [8.175, 1.185, 24.622], [4.34, 8.015, 20.387], [1.188, 6.434, 24.628], [1.181, 10.314, 23.151], [9.601, 0.659, 18.332], [2.936, 6.478, 22.672], [2.93, 9.202, 22.87], [9.931, 6.473, 22.675], [8.184, 6.433, 24.63], [6.51, 0.338, 18.91], [6.709, 1.337, 20.613], [6.43, 1.224, 22.666], [4.683, 8.871, 24.678], [6.433, 7.725, 24.257], [0.65, 5.482, 16.487], [8.098, 10.424, 21.111], [9.932, 7.73, 24.254], [4.667, 5.358, 20.947], [0.798, 2.146, 20.104], [6.43, 2.476, 24.25], [8.184, 5.063, 23.157], [4.682, 6.431, 24.634], [10.079, 6.031, 18.896], [6.184, 5.58, 18.772], [2.502, 6.996, 16.857], [1.387, 1.102, 16.637], [3.184, 8.146, 12.63], [10.022, 3.644, 17.958], [10.043, 3.794, 20.312], [4.97, 0.318, 17.067], [7.872, 7.619, 20.704], [5.361, 3.481, 14.039], [9.849, 1.811, 16.482], [0.434, 4.104, 12.448], [5.993, 1.872, 17.549], [3.398, 2.998, 19.999], [3.84, 1.107, 14.954], [2.777, 4.018, 14.458], [3.047, 5.802, 18.695], [6.086, 2.807, 19.348], [4.537, 5.299, 12.194], [7.138, 3.099, 12.312], [9.463, 5.722, 14.343], [1.247, 7.728, 20.673], [3.326, 2.378, 13.713], [0.892, 8.175, 17.23], [4.592, 6.186, 16.2], [1.748, 1.473, 13.428], [10.255, 1.68, 12.531], [4.905, 5.454, 14.198], [6.859, 6.669, 14.971], [8.353, 5.397, 16.972]]}, "structure_after_r2SCAN": {"cell_angstrom": [10.5, 10.5, 30.0], "elements": "O Si O Si O O O O O O Si O Si O O O O Si O Si O O O Si O O Si O O O O Si Si Si O O Si O Si O O O O O O O Si Si Si O Si O Si Si O Si O O O O Si O Si Si O O O O O O Si O O Hf O O O O O O O Hf O O Hf O O Hf Hf Hf Hf O O O O O Hf O O O O O Hf O Hf Hf Hf O Hf O Hf Hf O O O Hf O Hf Hf O O O O Hf O O O O O O Hf O O Hf O O Hf O O Hf Hf O O O Pa O O O Pa O O O Pa O Nb O O O O O O Pa O O Nb O O O Pa Pa O O", "tags": "1000110001011011010110111001100111110001110011100010011110000100000001001121121222111222111222112121122121211221121121122122122221122211211222111111111111111111111111111111", "positions_angstrom": [[1.109, 3.633, 9.782], [8.499, 0.38, 6.538], [6.005, 5.307, 8.131], [9.253, 5.872, 7.073], [6.682, 9.223, 11.684], [6.718, 3.615, 10.226], [2.183, 1.842, 8.319], [8.112, 10.235, 7.982], [0.698, 2.908, 6.399], [6.455, 8.822, 9.15], [9.8, 2.844, 7.246], [9.892, 8.13, 10.785], [0.994, 2.07, 9.387], [5.594, 0.103, 7.512], [2.311, 5.388, 11.136], [8.696, 7.526, 13.085], [1.512, 9.627, 7.988], [6.527, 8.026, 10.538], [10.091, 1.973, 8.582], [9.205, 6.882, 9.98], [4.278, 4.341, 9.634], [7.318, 10.379, 5.526], [6.42, 0.756, 10.043], [3.676, 4.46, 11.108], [7.594, 4.989, 12.814], [7.854, 5.862, 6.241], [1.434, 7.113, 6.224], [0.989, 1.152, 10.698], [2.668, 8.259, 9.968], [1.994, 0.681, 5.959], [9.397, 4.352, 7.612], [10.186, 4.887, 17.416], [9.891, 8.417, 12.41], [0.842, 4.693, 10.932], [2.472, 6.3, 14.403], [4.256, 9.957, 11.068], [5.011, 2.874, 6.323], [5.503, 6.865, 6.023], [4.252, 7.87, 6.031], [10.077, 5.614, 10.527], [0.779, 7.928, 13.148], [9.798, 10.007, 12.613], [9.069, 6.907, 8.337], [4.816, 9.271, 5.315], [7.655, 6.882, 10.511], [5.045, 7.42, 10.786], [5.737, 0.034, 11.373], [2.5, 8.381, 8.379], [2.096, 2.129, 6.715], [8.59, 2.023, 6.516], [3.791, 8.398, 11.101], [5.71, 4.23, 5.742], [5.738, 3.947, 9.007], [2.249, 7.845, 13.784], [3.574, 2.973, 11.716], [8.356, 6.08, 13.766], [0.364, 2.764, 14.77], [1.685, 7.072, 7.844], [0.053, 6.23, 6.105], [9.991, 10.393, 6.232], [1.025, 9.971, 6.458], [5.613, 1.198, 12.471], [6.66, 10.376, 8.694], [6.28, 5.552, 6.53], [3.852, 8.416, 7.498], [5.303, 1.534, 5.441], [3.381, 3.003, 6.289], [5.571, 2.79, 7.868], [1.128, 8.597, 5.629], [8.483, 7.802, 16.904], [5.718, 0.02, 5.889], [2.946, 6.941, 5.538], [1.525, 4.696, 20.947], [9.958, 8.88, 17.434], [6.793, 8.795, 22.759], [7.912, 1.716, 16.594], [10.146, 8.624, 19.46], [6.79, 3.548, 22.76], [8.538, 2.032, 13.554], [8.543, 3.222, 24.571], [8.542, 8.473, 24.572], [5.04, 4.662, 23.054], [3.87, 8.317, 17.409], [3.422, -0.059, 18.641], [10.265, 0.054, 20.262], [10.291, 8.796, 22.756], [1.549, 0.78, 24.519], [8.541, 9.911, 23.046], [7.147, 6.395, 16.998], [3.089, 0.87, 20.363], [3.308, -0.244, 16.4], [10.294, 0.821, 22.565], [5.043, 0.78, 24.518], [3.289, 3.549, 22.761], [2.655, 8.73, 15.084], [1.586, 10.052, 20.982], [5.043, 9.91, 23.047], [5.073, -0.089, 20.763], [1.54, 3.22, 24.579], [8.93, 1.892, 20.325], [9.068, 2.392, 11.192], [6.792, 6.072, 22.569], [3.291, 7.326, 24.15], [8.909, 4.702, 20.904], [3.291, 2.073, 24.146], [4.922, 3.881, 18.952], [10.292, 2.075, 24.147], [5.156, 2.922, 17.134], [1.006, 4.562, 14.327], [1.537, 8.473, 24.573], [1.542, 4.66, 23.053], [10.145, 6.821, 20.485], [6.385, 7.69, 18.446], [3.294, 0.826, 22.558], [9.992, 10.087, 15.783], [3.142, 6.252, 20.512], [5.037, 3.22, 24.574], [6.466, 6.504, 20.238], [5.147, 9.223, 18.895], [10.295, 3.545, 22.76], [8.535, 0.783, 24.516], [4.69, 7.637, 20.316], [1.548, 6.032, 24.522], [1.54, 9.912, 23.045], [9.964, 0.321, 18.263], [3.296, 6.076, 22.566], [3.29, 8.8, 22.764], [10.291, 6.072, 22.569], [8.544, 6.032, 24.524], [6.84, -0.033, 18.809], [7.069, 0.957, 20.516], [6.79, 0.822, 22.56], [5.043, 8.469, 24.572], [6.793, 7.324, 24.151], [0.976, 5.141, 16.407], [8.446, 10.041, 21.004], [10.292, 7.328, 24.148], [5.032, 4.968, 20.84], [1.138, 1.79, 20.049], [6.79, 2.074, 24.144], [8.544, 4.662, 23.051], [5.042, 6.029, 24.528], [10.441, 5.645, 18.838], [6.536, 5.218, 18.655], [2.763, 6.703, 16.827], [1.748, 0.919, 16.62], [3.319, 8.052, 12.602], [10.326, 3.301, 17.854], [10.38, 3.431, 20.214], [5.321, -0.048, 16.926], [8.222, 7.236, 20.597], [5.663, 3.297, 13.884], [10.22, 1.49, 16.44], [0.602, 3.951, 12.379], [6.338, 1.484, 17.454], [3.741, 2.647, 19.885], [4.052, 0.89, 14.901], [3.134, 3.754, 14.32], [3.396, 5.464, 18.585], [6.425, 2.433, 19.26], [4.647, 5.261, 12.184], [7.311, 2.907, 12.17], [9.773, 5.507, 14.277], [1.613, 7.35, 20.57], [3.733, 2.063, 13.492], [1.143, 7.838, 17.184], [4.829, 5.93, 16.141], [2.085, 1.3, 13.214], [10.462, 1.536, 12.524], [5.027, 5.182, 14.184], [7.112, 6.261, 14.877], [8.704, 5.13, 16.895]]}, "run_times": ["melt and quench of 2 cells with the learned potential PET-MAD, 64 runs (172 atoms): 2,257 to 5,533 s each on 4 vCPUs (AMD EPYC, Intel Xeon).", "r²SCAN relaxation, 128 runs (172 atoms): 308 to 2,374 s each on 16 vCPUs (AMD EPYC, Intel Xeon).", "HSE06 single point, 4 runs (172 atoms): 555 to 691 s each on 16 vCPUs (AMD EPYC)."]}